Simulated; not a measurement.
{"molecule": "WF5(NHtBu)", "what": "How (tert-butylamido)pentafluorotungsten ionises, takes up an electron and breaks into ions, in the gas", "formula": "C4H10F5NW", "ligands": {"NHtBu": "tert-butylamido"}, "about": "Each species is calculated as one molecule in vacuum, in its lowest form found. Molecules are chosen to fill series, and some have never been made.", "series": ["The ions of WF5X, in the gas", "Ions by the loss of F from WF5X, in the gas", "Ions by the loss of X from WF5X, in the gas"], "method": {"program": "PySCF 2.15.1, with density fitting. Our own code converges most of its orbitals, by direct minimisation, moves the atoms, and does some of its sums in a faster order.", "structures": "Relaxed in ωB97X-D3(BJ) and def2-TZVP (def2-SVP on C and H past 12 atoms), with core potentials beyond Kr, and with diffuse s and p functions for an anion. Differences of its forces gave the harmonic vibrations. Hirshfeld's charges and spins rest on spherical, spin-restricted Hartree–Fock atoms in their ground configurations, with fractional fillings.", "search": "A neutral's shapes, conformers and spins were searched with the learned potential OrbMol-v2, and then with DFT. Each ion was relaxed in its likely spins, first in def2-SVP, from the neutral's structure, from forms that the potential proposed and, with up to 8 atoms, from stretched and bent ones. It's the lowest form that any start reached, even if its bonds changed. Other isomers weren't searched for, and may lie lower.", "energies": "Differences of single points on those structures, with all electrons and scalar relativity (X2C), in x2c-TZVPPall with diffuse s, p and d functions (on H, x2c-TZVPall with a diffuse s). Each electronic state is the lowest found in ωB97X-D3(BJ), and the other methods start from it. Open shells are unrestricted, and so is a singlet where that was found to lower it. The main method is ωB97M-V, whose VV10 term is added after convergence, and B2GP-PLYP is a double hybrid. Each species has the spin that is lowest in ωB97M-V, unless all three other functionals put another lower. PBE0, and r²SCAN more so, tend to spread a hole or an extra electron too widely, which makes such ions too stable. An anion counts only if it holds its electron, in ωB97M-V and at its own structure, since the energy of one that doesn't depends on the basis.", "shared_terms": "Every method's value includes the same spin–orbit shift, from two-component X2C with Boettger's screening, in a split-valence basis, with 30% exact and 70% non-collinear Slater exchange, whose spin part is scaled where a transition metal's spin would otherwise change. In tests that scaling itself lowered a state by up to 0.14 eV (2% of an ionisation energy), and which states had it isn't recorded. The shift can also miss much of a degenerate level's lowering, which matters most in small radicals of heavy metals. Adiabatic values and thresholds are for 0 K, with the same unscaled zero-point energies. Vertical ones have none. An affinity is positive where the anion lies below the neutral.", "neutrals_whose_search_was_refined_in_PBE0-D3(BJ)_in_dft": ["WF5(NHtBu)", "WF5", "NHtBu"]}, "checks_against_measurements": ["On 24 measured vertical ionisation energies of transition metals' compounds (d⁰ and d¹⁰ halides and oxides, metallocenes and two carbonyls), ωB97M-V is off by a mean of 0.22 eV (2.3%), which passes the limit of 5% that was set beforehand, as do its trends. It had no case like this one, so this counts as unchecked.", "On 23 measured adiabatic ionisation energies of transition metals' compounds (small oxides, carbonyls, Cp compounds and three monofluorides), ωB97M-V is off by a mean of 0.22 eV (2.9%), which passes the limit of 5% that was set beforehand, as do its trends. It had no case like this one, so this counts as unchecked.", "On 36 measured adiabatic electron affinities of transition metals' compounds (mostly oxides and carbonyls, with only two halides), ωB97M-V is off by a mean of 0.20 eV (9.8%), which passes the limit of 12% that was set beforehand, as do its trends. It had no case like this one, so this counts as unchecked.", "On 14 measured vertical detachment energies (two thirds of them of metal halides' closed-shell anions), ωB97M-V is off by a mean of 0.13 eV (2.7%), but that is too few to judge. It gave no value for 1 more. Its mean signed error is -2.0%, and its largest is 0.22 eV. Its differences between related molecules are 17% off, and 5 of the 5 that are clearly not zero have the right sign. The other methods' mean errors are PBE0-D3(BJ) 11.1% on 14, r²SCAN-D4 15.0% on 14, B2GP-PLYP-D3(BJ) 5.4% on 14, CCSD(T) 1.2% on 14.", "On 16 measured thresholds of dissociative ionisation (of halomethanes, three hydrides and three carbonyls), ωB97M-V is off by a mean of 0.25 eV (2.1%), which passes the limit of 3% that was set beforehand, as do its trends. It had no case like this one, so this counts as unchecked.", "Vertical affinities and the other thresholds have no check of their own."], "check_of_the_search": "120 of these molecules, of up to 25 atoms, were drawn at random and calculated again from other starts, with twice the search. Of 63 main-group ones, 59 kept their ionisation energies and adiabatic affinity within 0.05 eV (about 0.5% of an ionisation energy), and in 1 a value changed by over 0.2 eV or only one search found the ion. Of 57 with a transition metal, 54 kept their ionisation energies and adiabatic affinity within 0.05 eV (about 0.5% of an ionisation energy), and in none a value changed by over 0.2 eV or only one search found the ion.", "check_in_a_second_code": "Psi4 1.11 repeated ωB97M-V's single points for 56 small molecules drawn at random, from its own first guess and with no search for the electronic state. Of 99 adiabatic ionisation energies and affinities, 88 agree within 0.02 eV (about 0.2% of an ionisation energy, or 1% of an affinity), and 9 differ by over 0.1 eV. In 8 of those Psi4's total energies are the higher, as they would be if it stopped in a higher state. The median difference is 0.3 meV. ", "ionisation": {"vertical_ionisation_energy": {"eV": {"ωB97M-V": 10.36, "PBE0-D3(BJ)": 10.19, "r²SCAN-D4": 9.97, "B2GP-PLYP-D3(BJ)": 10.44}, "agreement": "They agree on its sign, and span 0.47 eV (5% of ωB97M-V's).", "of_which_eV": {"spin–orbit": 0.0}}, "adiabatic_ionisation_energy": {"eV": {"ωB97M-V": 9.34, "PBE0-D3(BJ)": 9.22, "r²SCAN-D4": 9.09, "B2GP-PLYP-D3(BJ)": 9.43}, "agreement": "They agree on its sign, and span 0.34 eV (4% of ωB97M-V's).", "of_which_eV": {"zero-point": -0.02, "spin–orbit": 0.0}}, "the_ion's_relaxation_from_the_neutral's_structure_in_ωB97M-V_eV": -1.0, "the_orbital_that_is_emptied_in_ωB97M-V": {"percent_on": {"N 2p": 56, "C 2p": 16, "W 5d": 12, "F 2p": 11}, "rms_radius_Å": 1.7, "without_that_electron_it_is_a": "doublet"}}, "attachment": {"vertical_electron_affinity": {"eV": {"ωB97M-V": 2.3, "PBE0-D3(BJ)": 2.11, "r²SCAN-D4": 1.8, "B2GP-PLYP-D3(BJ)": 2.04}, "agreement": "They agree on its sign, and span 0.50 eV (22% of ωB97M-V's).", "of_which_eV": {"spin–orbit": 0.08}}, "adiabatic_electron_affinity": {"eV": {"ωB97M-V": 2.76, "PBE0-D3(BJ)": 2.52, "r²SCAN-D4": 2.27, "B2GP-PLYP-D3(BJ)": 2.51}, "agreement": "They agree on its sign, and span 0.49 eV (18% of ωB97M-V's).", "of_which_eV": {"zero-point": 0.06, "spin–orbit": 0.05}}, "anion's_vertical_detachment_energy": {"eV": {"ωB97M-V": 3.27, "PBE0-D3(BJ)": 3.03, "r²SCAN-D4": 2.68, "B2GP-PLYP-D3(BJ)": 2.94}, "agreement": "They agree on its sign, and span 0.59 eV (18% of ωB97M-V's).", "of_which_eV": {"spin–orbit": 0.06}}, "the_ion's_relaxation_from_the_neutral's_structure_in_ωB97M-V_eV": -0.43, "the_extra_electron's_orbital_in_the_relaxed_anion_in_ωB97M-V": {"percent_on": {"W 5d": 70, "F 2p": 21, "beyond the free atoms' filled and partly filled shells": 6}, "rms_radius_Å": 1.4, "without_that_electron_it_is_a": "singlet"}}, "breaking": {"a_threshold_is": "The least energy that an electron has to bring, for two parts at rest in their lowest forms. An ion can appear later than that, since no barrier or rate of breaking is calculated, and attachment happens only at the molecule's resonances, which aren't calculated either. A negative threshold means that the step gives out energy. To break a bond into neutrals or an ion pair, an electron usually has to excite the molecule first, which can take several eV more than the energy given. Only the breaks that are listed were calculated, and another, such as one within a ligand or the loss of H2 or HX, may need less.", "breaks": [{"parts": [{"species": "WF4(NHtBu)", "name": "(tert-butylamido)tetrafluorotungsten", "spins": {"WF4(NHtBu)": "doublet", "WF4(NHtBu)⁺": "singlet", "WF4(NHtBu)⁻": "triplet"}, "in_ωB97M-V_eV": {"adiabatic ionisation energy": 7.96, "adiabatic electron affinity": 1.57}}, {"species": "F", "name": "fluorine atom", "spins": {"F": "doublet", "F⁺": "triplet", "F⁻": "singlet"}, "in_ωB97M-V_eV": {"adiabatic ionisation energy": 17.43, "adiabatic electron affinity": 3.34}}], "thresholds": [{"bond dissociation energy at 0 K": "WF5(NHtBu) → WF4(NHtBu) + F", "eV": {"ωB97M-V": 4.26, "PBE0-D3(BJ)": 4.29, "r²SCAN-D4": 4.71, "B2GP-PLYP-D3(BJ)": 4.42}, "agreement": "They agree on its sign, and span 0.45 eV (11% of ωB97M-V's).", "of_which_eV": {"zero-point": -0.07, "spin–orbit": -0.05}}, {"dissociative ionisation": "e⁻ + WF5(NHtBu) → WF4(NHtBu)⁺ + F + 2 e⁻", "eV": {"ωB97M-V": 12.22, "PBE0-D3(BJ)": 12.05, "r²SCAN-D4": 12.21, "B2GP-PLYP-D3(BJ)": 12.16}, "agreement": "They agree on its sign, and span 0.17 eV (1% of ωB97M-V's).", "of_which_eV": {"zero-point": -0.08, "spin–orbit": -0.03}, "dissociation_energy_of_WF5(NHtBu)⁺_into_these_in_ωB97M-V_eV": 2.88}, {"dissociative ionisation": "e⁻ + WF5(NHtBu) → WF4(NHtBu) + F⁺ + 2 e⁻", "eV": {"ωB97M-V": 21.69, "PBE0-D3(BJ)": 21.72, "r²SCAN-D4": 22.24, "B2GP-PLYP-D3(BJ)": 21.79}, "agreement": "They agree on its sign, and span 0.55 eV (3% of ωB97M-V's).", "of_which_eV": {"zero-point": -0.07, "spin–orbit": -0.04}, "dissociation_energy_of_WF5(NHtBu)⁺_into_these_in_ωB97M-V_eV": 12.35}, {"dissociative attachment": "e⁻ + WF5(NHtBu) → WF4(NHtBu)⁻ + F", "eV": {"ωB97M-V": 2.68, "PBE0-D3(BJ)": 2.91, "r²SCAN-D4": 3.52, "B2GP-PLYP-D3(BJ)": 3.01}, "agreement": "They agree on its sign, and span 0.84 eV (31% of ωB97M-V's).", "of_which_eV": {"zero-point": -0.14, "spin–orbit": -0.05}, "dissociation_energy_of_WF5(NHtBu)⁻_into_these_in_ωB97M-V_eV": 5.44}, {"dissociative attachment": "e⁻ + WF5(NHtBu) → WF4(NHtBu) + F⁻", "eV": {"ωB97M-V": 0.92, "PBE0-D3(BJ)": 1.07, "r²SCAN-D4": 1.43, "B2GP-PLYP-D3(BJ)": 1.06}, "agreement": "They agree on its sign, and span 0.51 eV (55% of ωB97M-V's).", "of_which_eV": {"zero-point": -0.07, "spin–orbit": -0.04}, "dissociation_energy_of_WF5(NHtBu)⁻_into_these_in_ωB97M-V_eV": 3.68}, {"ion pair": "e⁻ + WF5(NHtBu) → WF4(NHtBu)⁺ + F⁻ + e⁻", "eV": {"ωB97M-V": 8.88, "PBE0-D3(BJ)": 8.83, "r²SCAN-D4": 8.92, "B2GP-PLYP-D3(BJ)": 8.8}, "agreement": "They agree on its sign, and span 0.12 eV (1% of ωB97M-V's).", "of_which_eV": {"zero-point": -0.08, "spin–orbit": -0.03}}]}, {"parts": [{"species": "WF5", "name": "tungsten pentafluoride", "spins": {"WF5": "doublet", "WF5⁺": "singlet", "WF5⁻": "triplet"}, "in_ωB97M-V_eV": {"adiabatic ionisation energy": 9.18, "adiabatic electron affinity": 2.35}}, {"species": "NHtBu", "name": "tert-butylaminyl radical", "spins": {"NHtBu": "doublet", "NHtBu⁺": "singlet", "NHtBu⁻": "singlet"}, "in_ωB97M-V_eV": {"adiabatic ionisation energy, to NHtBu⁺ (rearranged)": 4.91, "adiabatic electron affinity": 0.74}, "notes": ["NHtBu⁺ has 1 stretched or broken C–C bond (2.46 Å) and 1 new C–N contact at a bonding distance (1.47 Å).", "In the search's def2-SVP, the lowest form with the neutral's bonds is a triplet 4.4 eV higher, which may not be a minimum."]}], "thresholds": [{"bond dissociation energy at 0 K": "WF5(NHtBu) → WF5 + NHtBu", "eV": {"ωB97M-V": 3.14, "PBE0-D3(BJ)": 3.23, "r²SCAN-D4": 3.42, "B2GP-PLYP-D3(BJ)": 3.48}, "agreement": "They agree on its sign, and span 0.34 eV (11% of ωB97M-V's).", "of_which_eV": {"zero-point": -0.16, "spin–orbit": -0.11}}, {"dissociative ionisation": "e⁻ + WF5(NHtBu) → WF5⁺ + NHtBu + 2 e⁻", "eV": {"ωB97M-V": 12.32, "PBE0-D3(BJ)": 12.23, "r²SCAN-D4": 12.12, "B2GP-PLYP-D3(BJ)": 12.48}, "agreement": "They agree on its sign, and span 0.36 eV (3% of ωB97M-V's).", "of_which_eV": {"zero-point": -0.11, "spin–orbit": -0.04}, "dissociation_energy_of_WF5(NHtBu)⁺_into_these_in_ωB97M-V_eV": 2.99}, {"dissociative ionisation": "e⁻ + WF5(NHtBu) → WF5 + NHtBu⁺ (rearranged) + 2 e⁻", "eV": {"ωB97M-V": 8.05, "PBE0-D3(BJ)": 8.17, "r²SCAN-D4": 8.46, "B2GP-PLYP-D3(BJ)": 8.4}, "agreement": "They agree on its sign, and span 0.41 eV (5% of ωB97M-V's).", "of_which_eV": {"zero-point": -0.05, "spin–orbit": -0.11}, "dissociation_energy_of_WF5(NHtBu)⁺_into_these_in_ωB97M-V_eV": -1.28}, {"dissociative attachment": "e⁻ + WF5(NHtBu) → WF5⁻ + NHtBu", "eV": {"ωB97M-V": 0.8, "PBE0-D3(BJ)": 0.98, "r²SCAN-D4": 1.29, "B2GP-PLYP-D3(BJ)": 1.21}, "agreement": "They agree on its sign, and span 0.49 eV (61% of ωB97M-V's).", "of_which_eV": {"zero-point": -0.19, "spin–orbit": -0.05}, "dissociation_energy_of_WF5(NHtBu)⁻_into_these_in_ωB97M-V_eV": 3.56}, {"dissociative attachment": "e⁻ + WF5(NHtBu) → WF5 + NHtBu⁻", "eV": {"ωB97M-V": 2.41, "PBE0-D3(BJ)": 2.62, "r²SCAN-D4": 2.79, "B2GP-PLYP-D3(BJ)": 2.75}, "agreement": "They agree on its sign, and span 0.38 eV (16% of ωB97M-V's).", "of_which_eV": {"zero-point": -0.22, "spin–orbit": -0.11}, "dissociation_energy_of_WF5(NHtBu)⁻_into_these_in_ωB97M-V_eV": 5.17}, {"ion pair": "e⁻ + WF5(NHtBu) → WF5⁻ + NHtBu⁺ (rearranged) + e⁻", "eV": {"ωB97M-V": 5.71, "PBE0-D3(BJ)": 5.93, "r²SCAN-D4": 6.33, "B2GP-PLYP-D3(BJ)": 6.13}, "agreement": "They agree on its sign, and span 0.62 eV (11% of ωB97M-V's).", "of_which_eV": {"zero-point": -0.08, "spin–orbit": -0.05}}]}], "notes": ["In ωB97M-V the lowest dissociative ionisation here is e⁻ + WF5(NHtBu) → WF5 + NHtBu⁺ (rearranged) + 2 e⁻, at 8.05 eV. It's the lowest in the other methods too.", "Of the thresholds given, the lowest whose ion keeps its own bonds is e⁻ + WF5(NHtBu) → WF4(NHtBu)⁺ + F + 2 e⁻, at 12.22 eV.", "In ωB97M-V the form found of WF5(NHtBu)⁺ lies 1.28 eV above WF5 and NHtBu⁺ (rearranged), so it's at best metastable, and a loose complex of those would be lower.", "In ωB97M-V the lowest dissociative attachment here is e⁻ + WF5(NHtBu) → WF5⁻ + NHtBu, at 0.80 eV. Another is lower in B2GP-PLYP-D3(BJ)."]}, "structures": [{"species": "WF5(NHtBu)", "spin": "singlet", "in_ωB97X-D3(BJ)": {"parts": [{"part": "W", "count": 1, "Hirshfeld_charge_e": 0.9}, {"part": "F", "count": 2, "distances_Å": {"W–F": 1.863}, "Hirshfeld_charge_e": -0.21}, {"part": "F", "count": 1, "distances_Å": {"W–F": 1.876}, "Hirshfeld_charge_e": -0.22}, {"part": "F", "count": 1, "distances_Å": {"W–F": 1.84}, "Hirshfeld_charge_e": -0.15}, {"part": "F", "count": 1, "distances_Å": {"W–F": 1.847}, "Hirshfeld_charge_e": -0.17}, {"part": "NHtBu", "count": 1, "distances_Å": {"W–N": 1.918}, "Hirshfeld_charge_e": 0.06}], "angles_degrees": {"F–W–F": [84, 85, 89, 91, 92, 96, 168, 173], "F–W–N": [84, 89, 95, 96, 176]}, "zero_point_energy_eV": 4.123, "atoms_Å": "W 0.000 0.000 0.000; F 0.563 -0.459 -1.715; F -0.897 0.329 1.600; F -1.725 -0.131 -0.726; F 0.129 -1.773 0.475; F 0.081 1.801 -0.398; C 3.965 0.365 1.739; C 2.791 -0.559 1.395; C 3.255 -1.661 0.437; C 2.199 -1.146 2.683; N 1.758 0.272 0.716; H 4.394 0.813 0.828; H 3.645 1.174 2.416; H 4.761 -0.203 2.243; H 3.650 -1.224 -0.493; H 4.055 -2.253 0.910; H 2.433 -2.342 0.179; H 2.976 -1.708 3.224; H 1.829 -0.344 3.339; H 1.369 -1.832 2.470; H 2.080 1.230 0.614"}}, {"species": "WF5(NHtBu)⁺", "spin": "doublet", "⟨S²⟩_in_ωB97M-V": 0.75, "starts_relaxed": {"by the learned potential": 24, "by DFT": 2}, "in_ωB97X-D3(BJ)": {"parts": [{"part": "W", "count": 1, "Hirshfeld_charge_e": 1.06, "Hirshfeld_spin": 0.03}, {"part": "F", "count": 4, "distances_Å": {"W–F": 1.816}, "Hirshfeld_charge_e": -0.11, "Hirshfeld_spin": 0.01}, {"part": "F", "count": 1, "distances_Å": {"W–F": 1.802}, "Hirshfeld_charge_e": -0.09, "Hirshfeld_spin": -0.01}, {"part": "NHtBu", "count": 1, "distances_Å": {"W–N": 2.156}, "Hirshfeld_charge_e": 0.49, "Hirshfeld_spin": 0.93}], "angles_degrees": {"F–W–F": [89, 90, 95, 96, 97, 167, 169], "F–W–N": [82, 83, 85, 86, 177]}, "zero_point_energy_eV": 4.104, "atoms_Å": "W 0.000 0.000 0.000; F 1.138 -0.516 -1.318; F -0.842 0.564 1.515; F -1.505 -0.180 -0.975; F 0.016 -1.692 0.669; F 0.304 1.742 -0.430; C 4.106 0.419 1.807; C 2.895 -0.504 1.590; C 3.197 -1.618 0.588; C 2.438 -1.106 2.966; N 1.764 0.304 1.201; H 4.418 0.882 0.859; H 3.888 1.210 2.542; H 4.946 -0.177 2.191; H 3.479 -1.202 -0.390; H 4.049 -2.201 0.964; H 2.355 -2.311 0.460; H 3.289 -1.695 3.340; H 2.207 -0.318 3.698; H 1.570 -1.768 2.844; H 1.770 1.198 1.701"}}, {"species": "WF5(NHtBu)⁻", "spin": "doublet", "⟨S²⟩_in_ωB97M-V": 0.75, "starts_relaxed": {"by the learned potential": 24, "by DFT": 2}, "in_ωB97X-D3(BJ)": {"parts": [{"part": "W", "count": 1, "Hirshfeld_charge_e": 0.66, "Hirshfeld_spin": 0.79}, {"part": "F", "count": 2, "distances_Å": {"W–F": 1.888}, "Hirshfeld_charge_e": -0.26, "Hirshfeld_spin": 0.0}, {"part": "F", "count": 1, "distances_Å": {"W–F": 1.964}, "Hirshfeld_charge_e": -0.34, "Hirshfeld_spin": 0.06}, {"part": "F", "count": 1, "distances_Å": {"W–F": 1.937}, "Hirshfeld_charge_e": -0.27, "Hirshfeld_spin": 0.06}, {"part": "F", "count": 1, "distances_Å": {"W–F": 1.931}, "Hirshfeld_charge_e": -0.29, "Hirshfeld_spin": 0.06}, {"part": "NHtBu", "count": 1, "distances_Å": {"W–N": 1.956}, "Hirshfeld_charge_e": -0.24, "Hirshfeld_spin": 0.04}], "angles_degrees": {"F–W–F": [86, 89, 90, 91, 172, 179], "F–W–N": [86, 93, 94, 176]}, "zero_point_energy_eV": 4.064, "atoms_Å": "W 0.000 0.000 0.000; F 0.632 -0.440 -1.724; F -0.876 0.342 1.636; F -1.800 -0.224 -0.752; F 0.051 -1.882 0.457; F -0.020 1.880 -0.441; C 4.003 0.386 1.742; C 2.792 -0.490 1.388; C 3.234 -1.613 0.436; C 2.202 -1.090 2.674; N 1.783 0.347 0.726; H 4.439 0.831 0.832; H 3.705 1.203 2.420; H 4.786 -0.206 2.243; H 3.646 -1.184 -0.491; H 4.003 -2.250 0.907; H 2.371 -2.238 0.166; H 2.947 -1.714 3.197; H 1.873 -0.285 3.351; H 1.326 -1.709 2.433; H 2.088 1.309 0.634"}}], "run_times": ["ωB97X-D3(BJ) relaxations of a neutral species, with its vibrations, and its single points in four functionals and with spin–orbit coupling, and its ions at that structure, its Hartree–Fock orbitals and its dipole in small fields, in PySCF, 2 runs (20 to 21 atoms): 1,597 to 2,384 s each on 16 vCPUs (AMD EPYC).", "search over the ions' shapes, conformers and spins, with the learned potential OrbMol-v2, 4 runs (6 to 21 atoms): 31 to 199 s each on 4 vCPUs (AMD EPYC, Intel Xeon).", "ωB97X-D3(BJ) relaxations of a cation, with its vibrations, and its single points in four functionals and with spin–orbit coupling, in PySCF, 2 runs (20 to 21 atoms): 1,238 to 1,511 s each on 16 vCPUs (AMD EPYC).", "ωB97X-D3(BJ) relaxations of an anion, with its vibrations, and its single points in four functionals and with spin–orbit coupling, in PySCF, 2 runs (20 to 21 atoms): 1,819 to 3,170 s each on 16 vCPUs (AMD EPYC, Intel Xeon).", "search over shapes, conformers and spins, with the learned potential OrbMol-v2 (20 atoms): 58 s on 4 vCPUs (AMD EPYC).", "ωB97X-D3(BJ) relaxations of a neutral species, with its vibrations, and its single points in four functionals and with spin–orbit coupling, and its ions at that structure, its Hartree–Fock orbitals and its dipole in small fields, in PySCF, 2 runs (1 to 15 atoms): 14 to 925 s each on 4 vCPUs (AMD EPYC).", "ωB97X-D3(BJ) relaxations of a cation, with its vibrations, and its single points in four functionals and with spin–orbit coupling, in PySCF, 2 runs (1 to 15 atoms): 10 to 662 s each on 4 vCPUs (AMD EPYC).", "ωB97X-D3(BJ) relaxations of an anion, with its vibrations, and its single points in four functionals and with spin–orbit coupling, in PySCF, 2 runs (1 to 15 atoms): 13 to 408 s each on 4 vCPUs (AMD EPYC).", "ωB97X-D3(BJ) relaxations of a neutral species, with its vibrations, and its single points in four functionals and with spin–orbit coupling, and its ions at that structure, its Hartree–Fock orbitals and its dipole in small fields, in PySCF (6 atoms): 899 s on 8 vCPUs (AMD EPYC).", "ωB97X-D3(BJ) relaxations of a cation, with its vibrations, and its single points in four functionals and with spin–orbit coupling, in PySCF (6 atoms): 441 s on 8 vCPUs (AMD EPYC).", "ωB97X-D3(BJ) relaxations of an anion, with its vibrations, and its single points in four functionals and with spin–orbit coupling, in PySCF (6 atoms): 1,505 s on 8 vCPUs (AMD EPYC)."]}